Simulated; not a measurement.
{"formula": "Pt6ZnIn", "space_group": "P4/mmm", "property": "plasma frequency and Fermi velocity", "method": {"name": "r²SCAN", "program": "The DFT code and BoltzTraP2 26.3.1", "known_error": "In our tests on 28 metals, its plasma frequencies missed the measured ones by 13% in the median and were mostly too high, most of all in the magnets Fe and FeSn, at 1.7 and 2.6 times the measured."}, "notes": ["BoltzTraP2 interpolated the bands from 1014 irreducible k-points. The sums over the Fermi surface are at 300 K, without spin–orbit coupling. The plasma frequency is Drude's, unscreened. All electrons are taken to have one mean free path λ, which isn't calculated. Correlations that make electrons heavier are left out."], "values": {"plasma_frequency_eV": 5.53, "rms_fermi_velocity_1e5_m_per_s": 4.75, "resistivity_times_mean_free_path_1e-16_ohm_m2": 8.54, "lowest_plasma_frequency_eV": 5.36, "highest_plasma_frequency_eV": 5.61, "resistivity_times_mean_free_path_along_best_axis_1e-16_ohm_m2": 8.29, "resistivity_times_mean_free_path_along_worst_axis_1e-16_ohm_m2": 9.07}, "structure": {"cell": {"a": 3.96, "c": 7.895}, "sites": [["Pt", "1a", 0, 0, 0], ["Pt", "1b", 0, 0, 0.5], ["Pt", "4i", 0, 0.5, 0.2402], ["Zn", "1c", 0.5, 0.5, 0], ["In", "1d", 0.5, 0.5, 0.5]], "relaxed_in": "r²SCAN", "starting_structure": "a calculated one from the Alexandria database"}, "ground_state": {"method": "r²SCAN", "program": "dft", "energy_above_hull_meV_per_atom": 6, "magnetic_order": "none"}, "notes_on_the_results": {"notes": ["The plasma frequency is 5.61 eV in the ab plane and 5.36 along c, with a root mean square of 5.53. On their own k-mesh, these sums have 0.80 states per eV and atom at the Fermi level.", "The resistivity times λ is 8.29 × 10⁻¹⁶ Ω m² in the ab plane and 9.07 along c, with a harmonic mean of 8.54."]}, "run_times": {"this_property": ["r²SCAN single point with band energies, 2 runs (8 atoms, 384 k-points): 13 s (bands at 72 k-points) and 16 s (bands at 165 k-points) on 4 vCPUs (AMD EPYC).", "r²SCAN single point with band energies, 5 runs (8 atoms, 384 k-points): from 10 s (bands at 400 k-points) to 17 s (bands at 1,014 k-points) on 16 vCPUs (AMD EPYC), summing to 64 s.", "BoltzTraP2, band interpolation and Boltzmann transport, 4 runs (8 atoms, 8 bands): from 7 s (72 irreducible k-points) to 15 s (1,014 irreducible k-points) on 4 vCPUs (AMD EPYC), summing to 40 s.", "Together these used 22 vCPU-minutes."]}}